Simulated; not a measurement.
{"formula": "CsMnAs", "space_group": "P4/nmm", "property": "a calculation that gave no result", "of": {"calculation": "the peeling of one layer"}, "method": {"name": "the peeling of one layer, for the crystal as relaxed in r²SCAN+rVV10", "program": "The DFT code for the ground state"}, "notes": ["Those differ slightly, which adds to the error of any difference between the runs, and can by itself fail a check.", "The remaining notes are on the crystal's structure and ground state.", "Without a U, the gap in r²SCAN+rVV10 of a compound with moments on an open d shell can be several times too narrow.", "r²SCAN+rVV10 can choose the wrong magnetic order, or give one to a crystal that really has none."], "caution": "The crystal's structure or ground state is in some doubt; see the notes after the results.", "structure": {"origin_choice": 2, "cell": {"a": 4.389, "c": 8.779}, "sites": [["Cs", "2c", 0.25, 0.25, 0.3537], ["Mn", "2a", 0.75, 0.25, 0], ["As", "2c", 0.25, 0.25, 0.8413]], "relaxed_in": "r²SCAN+rVV10", "starting_structure": "a calculated one from the Materials Project"}, "ground_state": {"method": "r²SCAN+rVV10", "program": "dft", "energy_above_hull_meV_per_atom": 0, "magnetic_order": "antiferromagnetic"}, "notes_on_the_results": {"notes": ["One of the crystal's layers was to be taken out into vacuum, but its magnetic electrons settled in another state than they have in the crystal, so the two energies can't be compared.", "The remaining notes are on the crystal's structure and ground state.", "The crystal's relaxation moved far from the starting structure."]}, "run_times": {"this_calculation": ["r²SCAN+rVV10 single point (12 atoms, 72 k-points, spin-polarised): 25 s on 4 vCPUs (AMD EPYC).", "r²SCAN+rVV10 single point (6 atoms, 36 k-points, spin-polarised, cell with vacuum): 2.9 min on 4 vCPUs (AMD EPYC).", "r²SCAN+rVV10 single point (6 atoms, 36 k-points, spin-polarised, cell with vacuum): 33 s on 16 vCPUs (AMD EPYC).", "Together these used 22 vCPU-minutes."]}}